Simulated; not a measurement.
{"formula": "LaHfRh2", "space_group": "P4/mmm", "property": "optical response and colour of a metal", "method": {"name": "r²SCAN", "program": "dft", "known_error": "In our tests on 21 metals, its reflectance near 633 nm missed the measured one by 4 percentage points in the median, but by 19 to 28 in copper, TiN and AuAl₂, and in an earlier test by 38 in VN."}, "notes": ["The spectrum is that of independent particles, without local fields or spin–orbit coupling. The free electrons' damping isn't calculated, but taken as 0.1 eV. The transitions between bands are smeared by 0.1 eV, and their lifetimes, which would smooth peaks and dips, are left out.", "A reflectance is a flat surface's at normal incidence, and the colour is that of its mirror reflection in daylight. They and ε are means over polarisations. The film is free-standing and has that mean ε, and the sunlight is AM1.5G. The sphere is far smaller than the wavelength, and a value for a range is a mean over photon energy. The dip is the lowest clear local minimum from 390 to 750 nm, and its place is only rough.", "r²SCAN misplaces the f levels of La, so the transitions from or to them are unreliable.", "The lowest plasmon is taken as the first energy at which ε₁ rises through zero with an ε₂ under 2, or under 5 if that zero is sharp. The strongest peak of energy loss can lie far higher. Over 8 eV ε₁ often grazes zero, so the plasmon can be many eV wide, and another zero could have counted. Its energy hasn't been tested against measurement."], "caution": "The crystal's structure or ground state is in some doubt; see the notes after the results.", "structure": {"cell": {"a": 3.28, "c": 7.366}, "sites": [["La", "1a", 0, 0, 0], ["Hf", "1b", 0, 0, 0.5], ["Rh", "2h", 0.5, 0.5, 0.2967]], "relaxed_in": "r²SCAN", "starting_structure": "a calculated one from the Alexandria database"}, "values": {"unscreened_plasma_energy_of_free_electrons_eV": 4.48, "polarisation_of_plasmon_and_onset": "none, as they are those of the mean ε", "lowest_plasmon_eV": 11.85, "interband_onset_eV": null, "reflectance_percent": {"450 nm": 43, "550 nm": 53, "633 nm": 56, "650 nm": 57}, "permittivity_at_633_nm": {"ε1": -4.2, "ε2": 18}, "dip_in_reflectance": {"wavelength_nm": 410, "reflectance_percent": 39}, "interband_ε2": {"0.5 eV": 60, "0.75 eV": 36, "1 eV": 33, "1.25 eV": 31, "1.5 eV": 27, "2 eV": 17, "3 eV": 10, "5 eV": 11}, "plasmonic_quality_−ε1/ε2_at_633_nm": 0.23, "colour_CIELAB": {"L*": 78, "a*": -1, "b*": 10, "C*": 10}, "sunlight_absorbed_by_an_opaque_piece_percent": 41, "daylight_through_a_10_nm_film_percent": 28, "width_of_hyperbolic_range_eV": 0.0, "absorption_of_a_small_sphere_in_water_um2_per_um3": {"400 to 700 nm": 18, "700 to 1350 nm": 5.1}, "mean_interband_ε2_from_800_to_2500_nm": 35}, "ground_state": {"method": "r²SCAN", "program": "dft", "energy_above_hull_meV_per_atom": 92, "magnetic_order": "none"}, "notes_on_the_results": {"notes": ["The free electrons' plasma energy is 4.48 eV (4.4 across c and 4.6 along c). The mean ε₁ first rises through zero at 2.72 eV, but with an ε₂ of 11 that is too damped to count as a plasmon. The lowest zero that is sharp, or has little loss, is the plasmon at 11.85 eV.", "Up to 8 eV, the mean ε₂ of the transitions between bands has a local peak of 15 at 4.3 eV. It is already over 1 at 0.3 eV, the lowest energy that is looked at, so no onset is given. A clear window, in which it stays under 1 just above the plasmon, is looked for only where the plasmon lies under 5 eV.", "At 633 nm, by axis, ε is −1.7 + 15i across c and −9.3 + 25i along c. Depending on the polarisation, it reflects 51% across c and 65% along c, a contrast of 13 points by the unrounded values.", "Between 0.5 and 5 eV, a small sphere of it in water absorbs with its most prominent peak at 2.76 eV, where its cross-section for each volume is 24 μm² per μm³ and ε is −2.0 + 10i for the polarisation that absorbs most. By 5 eV that cross-section has risen further, to 49. The sphere's plasmon needs ε₁ near −3.5 and a small ε₂.", "From 0.82 eV to 1.42 eV, ε₁ is negative for one polarisation and positive for another, and that is the widest of several such stretches. But to count as hyperbolic it has to be larger in size than ε₂ in both, and no such range is 0.05 eV wide. Within that stretch it comes nearest at 1.08 eV, where ε is −18 + 33i across c and 14 + 34i along c.", "The remaining notes are on the crystal's structure and ground state.", "Another structure of this formula, one built by analogy with a form of HfZrRh₂, in space group Cmcm, lies 41 meV per atom below the crystal."]}, "run_times": {"this_property": ["r²SCAN single point with independent-particle optics (4 atoms, 726 k-points, 363-point k-mesh for the optics, 89 bands, k·p interpolation between the k-points): 91 s on 4 vCPUs (Intel Xeon)."]}}